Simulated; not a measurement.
{"formula": "MnZrF6·5H2O", "space_group": "C2", "property": "magnetic ground state among collinear orders", "method": {"name": "r²SCAN+U+rVV10 (U = 1.7 eV on Mn)", "program": "dft", "known_error": "On oxides and halides with a U in our tests, it told rightly whether a magnet has a net moment or is an antiferromagnet in 158 of 184, missed measured ordered moments by 0.3 μB on average, and gave an order to 10 of 11 that really have none. Its competing phases and elements may have used one too. Put on one zero, their energies agreed within 0.13 meV per atom in nine of ten, but about one magnetic run in fifty ended in another state."}, "notes": ["The moments are spins alone, and a site's is that within a sphere whose radius is about 0.4 of its atom's shortest bond.", "In our tests on five chlorides and bromides, the gap in r²SCAN with a U was up to 1.5 eV too narrow. We have tested no fluoride, whose gap may be several eV too narrow."], "caution": "Some of these results are doubtful; see the notes after them.", "structure": {"cell": {"a": 15.563, "b": 7.482, "c": 8.67, "beta": 122.87}, "sites": [["Mn", "4c", 0.2284, 0.0005, 0.771], ["Zr", "2a", 0, 0.2499, 0], ["Zr", "2a", 0, 0.7515, 0], ["O", "4c", 0.1226, 0.488, 0.503], ["O", "4c", 0.1286, 0.7693, 0.7163], ["O", "4c", 0.128, 0.2261, 0.7118], ["O", "4c", 0.2061, 0.9988, 0.5087], ["O", "4c", 0.2449, 0.5004, 0.9465], ["H", "4c", 0.0659, 0.2133, 0.7157], ["H", "4c", 0.0675, 0.7906, 0.7211], ["H", "4c", 0.076, 0.4896, 0.3689], ["H", "4c", 0.1145, 0.3109, 0.6128], ["H", "4c", 0.1143, 0.6031, 0.5467], ["H", "4c", 0.1407, 0.9762, 0.3959], ["H", "4c", 0.1694, 0.6789, 0.812], ["H", "4c", 0.1943, 0.0018, 0.0613], ["H", "4c", 0.2064, 0.3931, 0.8783], ["H", "4c", 0.239, 0.4908, 0.515], ["F", "4c", 0.0097, 0.5014, 0.1435], ["F", "4c", 0.0203, 0.1839, 0.2437], ["F", "4c", 0.0248, 0.8187, 0.2484], ["F", "4c", 0.0897, 1.0003, 0.0683], ["F", "4c", 0.1501, 0.6866, 0.1136], ["F", "4c", 0.1503, 0.315, 0.1129]], "relaxed_in": "r²SCAN+U+rVV10 (U = 1.7 eV on Mn)", "starting_structure": "a calculated one from the Materials Project"}, "values": {"magnetic_order": "antiferromagnetic", "kind_of_order_is_decided_in_this_method": true, "net_moment_μB_per_formula_unit": 0.0, "site_moments_μB": {"Mn": [4.25, -4.25]}, "list_of_orders": [{"order": "spins opposed in all of the Mn–Mn pairs at 5.23 Å, none at 6.03 Å and none at 6.32 Å", "energy_meV_per_magnetic_atom": -0.5}, {"order": "the ground state's order (spins opposed in all of the Mn–Mn pairs at 5.23 Å, all at 6.03 Å and all at 6.32 Å)", "energy_meV_per_magnetic_atom": -0.5}, {"order": "spins opposed in half of the Mn–Mn pairs at 5.23 Å, all at 6.03 Å and half at 6.32 Å", "energy_meV_per_magnetic_atom": -0.5}, {"order": "spins opposed in half of the Mn–Mn pairs at 5.23 Å, none at 6.03 Å and half at 6.32 Å", "energy_meV_per_magnetic_atom": -0.5}, {"order": "parallel spins", "energy_meV_per_magnetic_atom": 0}]}, "ground_state": {"method": "r²SCAN+U+rVV10", "program": "dft", "energy_above_hull_meV_per_atom": 0}, "notes_on_the_results": {"notes": ["By their coarse meshes of k-points, the list's energies can be several meV off.", "The lowest orders that were compared lie within 1 meV per magnetic atom of each other, so in this method the crystal would order only below about 10 K, if at all, unless other pairs of spins couple more strongly.", "Spins are opposed in all of the Mn–Mn pairs at 5.23 Å and in all at 6.03 Å. The spins form alternating (001) layers, 3.3 to 3.9 Å apart.", "This is the lowest state found from 12 collinear starts. The list's distances and energies, per Mn, are from rougher runs with fewer k-points, on the structure relaxed from parallel spins. With the full k-points, and relaxed only where that promised a gain, this state lies 0.5 meV per Mn below parallel spins. Relaxing this order promised next to no gain, so its structure is the one to which the parallel start relaxed. The list leaves out further states, from −0.5 up."]}}